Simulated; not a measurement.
{"formula": "CsCa(N3)3·H2O", "space_group": "P-1", "property": "point defect", "of": {"defect": "N vacancy", "site": ["N", "2i", 0.0408, 0.8172, 0.4472]}, "method": {"name": "HSE06 supercell at one k-point, with the atoms held where r²SCAN left them after a search in PBEsol, and corrected for its size", "program": "VASP 6.6.1, with our DFT code for the band gap and the permittivities, and pydefect 0.10.1 for the correction", "known_error": "Seven anion vacancies' levels were 0.5 eV from measured ones on average."}, "notes": ["Each charge's spin was chosen at a k-point that splits degenerate levels, and in PBEsol unless another came close there, so a higher one may be the true one. Only the nearest neighbours are listed, so longer bonds may be left out.", "The remaining notes are on the crystal's structure and ground state.", "r²SCAN makes azides too stable beside N₂. So an azide can seem stable though the real one would release energy by giving off N₂.", "The gap in r²SCAN is typically 20 to 30% too narrow, by our tests."], "caution": "Some of these results are doubtful; see the notes after them.", "values": {"host_band_gap_eV": 5.41, "stable_charges": [1, 0, -1], "transition_levels": [{"charges": "+1/0", "above_valence_band_eV": 3.67, "below_conduction_band_eV": 1.74}, {"charges": "0/-1", "above_valence_band_eV": 4.71, "below_conduction_band_eV": 0.7}]}, "structure": {"cell": {"a": 6.835, "b": 7.569, "c": 8.793, "alpha": 71.24, "beta": 82.72, "gamma": 80.39}, "sites": [["Cs", "2i", 0.2424, 0.1806, 0.0956], ["Ca", "2i", 0.3097, 0.1871, 0.6], ["O", "2i", 0.1075, 0.4019, 0.7208], ["N", "2i", 0.0408, 0.8172, 0.4472], ["N", "2i", 0.1852, 0.8664, 0.4661], ["N", "2i", 0.2297, 0.6192, 0.893], ["N", "2i", 0.2559, 0.7743, 0.8705], ["N", "2i", 0.2799, 0.9313, 0.8504], ["N", "2i", 0.3077, 0.436, 0.3387], ["N", "2i", 0.3326, 0.9187, 0.4826], ["N", "2i", 0.3905, 0.5704, 0.2908], ["N", "2i", 0.4709, 0.7044, 0.2421], ["H", "2i", 0.026, 0.5419, 0.3113], ["H", "2i", 0.1565, 0.4909, 0.7612]], "relaxed_in": "r²SCAN", "starting_structure": "a measured one from the Crystallography Open Database"}, "ground_state": {"method": "r²SCAN", "program": "our DFT code", "energy_above_hull_meV_per_atom": 206, "magnetic_order": "none"}, "notes_on_the_results": {"notes": ["Charges from +3 to −3 were calculated, in a supercell of 84 atoms whose images lie 10.4 Å apart. There, at one mean-value k-point, away from Γ, VASP relaxed 15 defect structures with PBEsol, and then, with r²SCAN, the best at each charge that the defect held. A relaxation stops, often at its first step in the second functional, once it is predicted to gain under 4 meV more in the first or 8 meV in the second, and that gain is counted. One that runs out of steps may have up to 50 meV left. The size correction (after Kumagai and Oba) uses a static permittivity of 4.9 to 8.2 by axis. Of three sites it is on the one that is lowest at a charge of +1, by 0.01 and 0.15 eV in PBEsol. Its other charges were started only there, and on another site its levels may differ. Of the nine sites that N has, only three were calculated.", "VASP then ran HSE06 on four of the defect's structures and on the perfect cell, with the atoms held. Those are the states that were stable in r²SCAN or might become so, and the hybrid hasn't tested any other charge. The valence-band top is the perfect cell's highest level, moved by r²SCAN's step from its k-point to the true top, and the gap of 5.4 eV is HSE06's by our DFT code.", "As the Fermi level rises through the gap, the defect's charge goes from +1 to 0, then −1. (+1/0) lies 3.67 eV above the valence-band top and 1.74 eV below the conduction-band bottom. (0/−1) lies 4.71 eV above the valence-band top and 0.70 eV below the conduction-band bottom.", "Counting from the valence-band top, the study from r²SCAN's energies, in the same gap, has (+1/0) at 3.49 eV; (0/−1) at 4.53 eV; (−1/−2) at 5.22 eV.", "At a charge of +1, one N atom nearby moves 1.1 Å, to lie between two empty sites, and then has 1 N at 1.12 Å, while one other N atom moves 1.1 Å towards the site. At a charge of 0, with one unpaired electron and 92% of the atoms' spin on two N, one N atom nearby moves 1.0 Å, to lie between two empty sites, and then has 1 N at 1.18 Å, while one other N atom moves 0.9 Å towards the site. At a charge of −1, with two unpaired electrons and 83% of the atoms' spin on two N, its nearest N (at first 1.16 Å away) moves about 0.4 Å inwards.", "At a charge of +1, HSE06 leaves a force of 1.9 eV/Å, net of any in the perfect cell, on an atom, so that state might gain up to some tenths of an eV by relaxing.", "In the study in r²SCAN, the last electron at a charge of −1 is bound hardly more deeply, if at all, than one that traps itself in the perfect crystal, which gains at least 1.43 eV with its self-interaction avoided. So it may belong or pass to the host, and that charge may not be stable. HSE06 often makes so wide a gap too narrow, by a few tenths of an eV or, in the widest, by over 2 eV, so levels may lie further from one edge or both than is given, and one just inside the true gap may be missed."]}, "run_times": {"this_property": ["Our DFT code, r²SCAN single point (28 atoms, 24 k-points): 19 s on 4 vCPUs (AMD EPYC).", "Our DFT code, HSE06 single point with band energies (28 atoms, 18 k-points, bands at 2 k-points): 2.5 min on 16 vCPUs (AMD EPYC).", "Our DFT code, r²SCAN single point with band energies (28 atoms, 48 k-points, bands at 4 k-points): 9 s on 16 vCPUs (AMD EPYC).", "Our DFT code, r²SCAN DFPT Γ-point phonons, permittivity and Born charges with their ground state (28 atoms, 24 k-points, further k-points of its own for the field's response): 71 s on 16 vCPUs (AMD EPYC).", "pydefect, finite-size charge corrections, 19 runs: 2 to 3 s each on 4 vCPUs (AMD EPYC), summing to 47 s.", "Its runs, timed or not, include those on the perfect crystal, and the semilocal search for the defect's structures."]}}